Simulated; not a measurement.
{"formula": "CaHf(PO4)2", "space_group": "C2/m", "property": "refractive index and optical absorption", "method": {"name": "r²SCAN by independent particles, moved to HSE06's gap, without excitons, local fields, phonons or spin–orbit coupling", "program": "dft", "known_error": "In our tests on 54 crystals with direct gaps over 1.2 eV, it missed the refractive index measured below the gap by 3% on average, while Abbe numbers were about a quarter too high, and absorption near the edge was often only half the measured."}, "notes": ["The onsets share the error of HSE06's gap. In our tests on 19 crystals other than halides to which it gave over 6 eV, HSE06 missed the measured gap, mostly an edge of absorption, by 0.65 eV on average, and was usually too narrow.", "Coordinates of k are in the reciprocal axes of the conventional cell.", "The remaining notes are on the crystal's structure and ground state.", "The gap in r²SCAN is typically 20 to 30% too narrow, by our tests."], "caution": "The crystal's structure or ground state is in some doubt; see the notes after the results.", "structure": {"cell": {"a": 8.19, "b": 5.335, "c": 7.172, "beta": 89.69}, "sites": [["Ca", "2a", 0, 0, 0], ["Hf", "2c", 0, 0, 0.5], ["P", "4i", 0.3575, 0, 0.2641], ["O", "4i", 0.2396, 0, 0.4313], ["O", "4i", 0.2763, 0, 0.0777], ["O", "8j", 0.033, 0.2621, 0.7147]], "relaxed_in": "r²SCAN", "starting_structure": "a calculated one, made by putting other elements into a structure from the Materials Project or the Crystallography Open Database and relaxing it with the learned potential PET-OMat"}, "values": {"refractive_index_at_long_wavelengths": 1.68, "electronic_permittivity": 2.82, "refractive_index_at_589_nm": 1.7, "refractive_index_at_589_nm_by_polarisation": {"along b": 1.67, "at 40° from a": 1.7, "at 41° from c": 1.72}, "birefringence_at_long_wavelengths": 0.041, "birefringence_at_589_nm": 0.044, "abbe_number": 63, "onset_of_direct_absorption_at_1_per_μm_eV": 6.43, "onset_above_band_gap_eV": 0.21, "onset_of_direct_absorption_at_10_per_μm_eV": 7.25, "direct_absorption_at_589_nm_per_μm": 0, "efficiency_of_an_ideal_solar_cell_0.5_μm_thick_by_direct_absorption_percent": 0.0}, "ground_state": {"method": "r²SCAN", "program": "dft", "energy_above_hull_meV_per_atom": 35, "magnetic_order": "none"}, "notes_on_the_results": {"notes": ["Every transition is moved up by 1.25 eV, which makes the least direct gap 6.22 eV, as in HSE06. That is also its band gap.", "The transition across r²SCAN's least direct gap, at the zone-boundary point k = (1, 0, 0), is forbidden or nearly so: its Kane energy 2|p|²/m is under 0.01 eV. The first transition at that point whose mean Kane energy is 1 eV or more lies 1.73 eV higher.", "Some polarisation reaches 1 per μm at 6.39 eV, and at 7.02 eV all of them do, a spread of 0.63 eV. The first polarisation lies along b and the last at 7° from a, 90° apart.", "Up to 13 eV, the mean ε₂, smoothed, has peaks of 2.7 at 8.0 eV and 2.7 at 9.6 eV.", "The remaining notes are on the crystal's structure and ground state.", "The crystal lies 35 meV per atom above another structure of this formula, one built by analogy with a form of CaZrP₂O₈, in space group Pnma."]}, "run_times": {"this_property": ["HSE06 single point with band energies (12 atoms, 45 k-points, bands at 7 k-points): 17 s on 16 vCPUs (AMD EPYC).", "r²SCAN single point with independent-particle optics, 2 runs (12 atoms, 120 k-points): 18 s (1 k-point for the optics, 33 empty bands) and 3.1 min (45 empty bands) on 4 vCPUs (AMD EPYC).", "Together these used 18 vCPU-minutes."]}}